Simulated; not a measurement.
{"formula": "Pb7O4(BO3)Br3", "space_group": "C2/c", "property": "the gap, split-off energies, and Rashba and valley splittings of an insulator", "method": {"name": "a study of the band edges with spin–orbit coupling, starting from the crystal as relaxed in r²SCAN", "program": "dft", "settings": {"functional": "r2SCAN"}, "run_in": "r²SCAN with spin–orbit coupling", "as_run": ["The DFT code calculated the crystal again in r²SCAN with spin–orbit coupling, self-consistently and with no atom moved."], "in_general": "The DFT code finds the band edges self-consistently with spin–orbit coupling, on the ground state's structure. A Rashba or other linear coefficient is half the slope at which the spins' branches part, from where time reversal joins them. In r²SCAN, split-off energies lie typically 5% under the measurements in Carrier and Wei (arXiv:cond-mat/0403409). One giant Rashba splitting matches Sakano's photoemission (arXiv:1205.3005). The gaps are too narrow. The DFT code gives the levels and spins. Our own scripts take their differences and slopes, and take the crystal field out of a split-off energy by Hopfield's model."}, "notes": ["The DFT code calculated the crystal again in r²SCAN with spin–orbit coupling, self-consistently and with no atom moved.", "The crystal has an inversion, which with time reversal keeps every level twofold, so no band's spins are split."], "values": {"band_gap_with_spin–orbit_coupling_in_r²SCAN_in_eV": 2.13, "split-off_energy_of_the_valence_edge_in_r²SCAN_in_eV": null, "spin_splitting_at_the_valence_edge_in_r²SCAN_in_meV": 0, "linear_coefficient_of_the_valence_edge's_spin_splitting_in_r²SCAN_in_eV_Å": 0, "share_of_Rashba's_pattern_in_the_valence_edge's_spins_in_r²SCAN_in_%": 0, "share_of_the_valence_edge's_spins_on_one_axis_in_r²SCAN_in_%": null, "overall_share_of_the_valence_edge's_spins_on_one_axis_in_r²SCAN_in_%": null, "split-off_energy_of_the_conduction_edge_in_r²SCAN_in_eV": null, "spin_splitting_at_the_conduction_edge_in_r²SCAN_in_meV": 0, "linear_coefficient_of_the_conduction_edge's_spin_splitting_in_r²SCAN_in_eV_Å": 0, "share_of_Rashba's_pattern_in_the_conduction_edge's_spins_in_r²SCAN_in_%": 0, "share_of_the_conduction_edge's_spins_on_one_axis_in_r²SCAN_in_%": null, "overall_share_of_the_conduction_edge's_spins_on_one_axis_in_r²SCAN_in_%": null, "valley_splitting_of_the_valence_edge_in_r²SCAN_in_meV": 0}, "structure": {"cell": {"a": 16.476, "b": 8.943, "c": 21.545, "beta": 98.27}, "sites": [["Pb", "8f", 0.0316, 0.1526, 0.9477], ["Pb", "8f", 0.0387, 0.2394, 0.1138], ["Pb", "8f", 0.1109, 0.461, 0.5147], ["Pb", "8f", 0.115, 0.368, 0.6816], ["Pb", "8f", 0.1424, 0.2312, 0.283], ["Pb", "8f", 0.1885, 0.0654, 0.5773], ["Pb", "8f", 0.2315, 0.1677, 0.8543], ["B", "8f", 0.2173, 0.0039, 0.7143], ["O", "8f", 0.0155, 0.3468, 0.0187], ["O", "8f", 0.065, 0.0445, 0.0496], ["O", "8f", 0.1019, 0.2614, 0.5884], ["O", "8f", 0.1424, 0.4222, 0.1234], ["O", "8f", 0.1901, 0.1066, 0.1717], ["O", "8f", 0.2289, 0.031, 0.2776], ["O", "8f", 0.2317, 0.1463, 0.6945], ["Br", "4c", 0.25, 0.25, 0], ["Br", "4e", 0, 0.9641, 0.25], ["Br", "8f", 0.0737, 0.4627, 0.8491], ["Br", "8f", 0.1694, 0.1397, 0.4152]], "relaxed_in": "r²SCAN", "starting_structure": "a measured one from the Crystallography Open Database"}, "notes_on_the_results": {"notes": ["Band gap with the coupling: 2.13 eV, indirect, from a point near k = (0.17, 0.42, −0.04) to Γ, against 2.31 eV without it. At the conduction edge's k-point the direct gap is only 41 meV wider. Here k is in the reciprocal axes of the conventional cell.", "Without the coupling, neither edge is a threefold level that lies clear of the other bands, so no split-off energy is given."]}, "run_times": {"this_calculation": ["r²SCAN+SOC single point with band energies (72 atoms, 9 k-points, with a search for the band edges over many further k-points): 2.5 min on 16 vCPUs (AMD EPYC)."]}}